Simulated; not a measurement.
{"formula": "BaMg2F7", "space_group": "Cmmm", "property": "altermagnetism and spin splitting", "method": {"name": "r²SCAN", "program": "dft", "known_error": "Its classing of a given order agreed with a second analysis for all 137 antiferromagnets in our tests, so it is as sure as the calculated order and structure."}, "notes": ["These values belong to the calculated collinear order, which may well not be the real one, and another order would have others.", "The remaining notes are on the crystal's structure and ground state.", "Where the moments lie on non-metals, the gap in r²SCAN can be far narrower than a hybrid functional's.", "r²SCAN can choose the wrong magnetic order, or give one to a crystal that really has none."], "structure": {"cell": {"a": 6.335, "b": 10.525, "c": 3.897}, "sites": [["Ba", "2a", 0, 0, 0], ["Mg", "4j", 0, 0.2946, 0.5], ["F", "2c", 0.5, 0, 0.5], ["F", "4i", 0, 0.2791, 0], ["F", "8q", 0.2023, 0.1337, 0.5]], "relaxed_in": "r²SCAN", "starting_structure": "a calculated one from the Alexandria database"}, "values": {"is_altermagnet": false, "largest_spin_moment_within_a_sphere_μB": 0.59}, "ground_state": {"method": "r²SCAN", "program": "dft", "energy_above_hull_meV_per_atom": 97, "magnetic_order": "antiferromagnetic"}, "notes_on_the_results": {"notes": ["In the calculated order, spins are opposed in all of the F1–F1 pairs at 3.90 Å. An element's sites are numbered as they come in the structure. The real crystal's pattern can be another.", "It isn't an altermagnet, since a translation takes one spin's atoms to the other's, which makes the two spins' bands the same at every k-point. None of the orders that were searched is one."]}}